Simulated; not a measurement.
{"step": "Ni(CH2CHCH2)2* → Ni(CH2CHCH2)(CH2CCH2)* + H*", "covered_by": "CH3*, 7 in the cell, or 6.7 a nm²", "face": "δ-Ni₂Si(100)", "about": "Part of a network of reactions for the thermal atomic layer deposition of Ni2Si on itself. The slab was cut from the crystal at rev-vdW-DF2's lattice (a = 5.016, b = 3.715, c = 7.040 Å), and is 6.9 Å thick, with its lowest 44% of atoms held and Ni outermost. In rev-vdW-DF2 it had the lowest surface energy, by only 1 to 3%, of 57 endings of 9 low-index faces that aren't polar, each in its smallest cell, at chemical potentials midway between those of the film's equilibria with its two neighbouring solids. In rev-vdW-DF2's tests of this slab with Cl, CO and an adatom, a finer k-mesh than the energies' moved an energy of adsorption by up to 0.007 eV (0.5%), a wider cell (where the site was the same) by 0.009 eV (0.7%), and more held layers by 0.07 eV (5.0%), where the percentages are of those energies' mean size. The film is taken to be this form of the crystal, though it may grow in another, or be amorphous.", "method": "Plane-wave PAW DFT in our DFT code. rev-vdW-DF2 made the structures and vibrations, from starts that learned potentials proposed, and r²SCAN+rVV10, optB88-vdW and RPBE are single points on those structures. optB88-vdW is close kin to rev-vdW-DF2, so their agreement shows little. RPBE has no dispersion, so it binds large fragments too weakly, to the slab and to each other. A star marks what is adsorbed. Energies are electronic, with no zero-point energy unless they say so. PET-MAD ran with D3 dispersion. The slab is Ni48Si24, with its lowest 32 atoms held, in a cell of 1.05 nm² by 27.5 Å, with a dipole correction. Its k-mesh is 2×2 shifted for structures and 3×3 for energies, which are extrapolated from a Gaussian smearing of 0.2 eV. Each energy had a search for lower electronic states. rev-vdW-DF2's also tested for a magnet, and the other methods have spin only where it found one. In a bond or a structure the slab's atoms are marked (s) and the layer's (l), and z is from the slab's highest atom under the layer alone. Atoms count as bonded within 1.22 times the sum of their covalent radii plus 0.1 Å, and hollows of different stacking aren't told apart. Wavenumbers are with the slab held still, so by the reduced mass the stretch of a bond to one of its atoms is too low, by up to about half where that atom is much the lighter. The layer is held still too, so the stretch of a heavy atom's bond to one of its light atoms can be several times too low. The layer's copies are spectators, and whatever the equation names is added to them. Every structure has that same count, which stay whole on the slab but are arranged anew, and its energy is taken against the layer alone, as its own search arranged it, which needn't be the lowest way. What is added can squeeze the spectators into the rest of a small cell, which can cost more than on a wide face at this coverage. Only a metal atom that is added, bare or in a complex, may bond to spectators, and not if one of its ligands is their like. Any other bond to one counts as another species, and so as another step. Whether such a layer would form, or last at a process's temperature, isn't tested here. Each reactant and product is at its lowest found, in a cell of its own with the whole layer. But Ni(CH2CHCH2)2* was sought by landing the free molecule, so a lower form may lie behind a barrier. A path may pass through such a form, and the values still count from the given one.", "the_layer_alone_in_rev-vdW-DF2": {"copies_by_their_bonds": {"C to 1 Ni and 1 Si": 3, "C to 1 Ni": 2, "C to 1 Ni and 1 Si; H to 1 Ni": 1, "C to 2 Ni; H to 1 Ni": 1}}, "search": "The learned potential PET-MAD began 18 scans and 40 guesses with the bonds half made, tried tops in 64 further arrangements of the spectators, and refined the lowest. A further search put DFT's top on the clean face among the spectators. DFT tried only the lowest few paths, and a lower one may exist. Moves between sites, of the spectators too, are taken to be faster than the step.", "known_errors": ["Against 15 barriers of small molecules on Ru, Rh, Ir and NiAl, derived from measurements (three are those of functionals that match molecular beams, one of them RPBE), the mean absolute error was 0.41 eV (46% of the mean size) in rev-vdW-DF2, 0.50 (55%) in r²SCAN+rVV10, 0.35 (39%) in optB88-vdW and 0.16 (18%) in RPBE. On average rev-vdW-DF2 put the 7 from the gas 0.56 eV (77%) too low, the 5 splittings on the surface 0.29 eV (31%) too low and the 3 recombinations 0.28 eV (22%) too high. In rev-vdW-DF2, 29 differences between them of over 0.2 eV (0.87 on average) were 58% off, and 86% had the right sign. So rev-vdW-DF2 missed our pass mark (0.2 eV and 25%, with differences under 50% off and 85% right in sign). RPBE met it. Trends between faces are barely tested. No measured case had a halogen, a precursor or a large ligand, or was on Mo or a silicide.", "In all 26 whole reactions that were checked against tabulated enthalpies (of metal halides, carbonyls and RuO₄), all four methods put the way from the gaseous precursor to the film too far uphill, by a mean 1.6 to 1.9 eV a molecule (47% to 57% of the mean size). Their spread doesn't show this error, and how it's shared among the steps is unknown.", "That check is of clean faces. Among spectators only two values were checked, water's binding among O on Ru and CO's barrier to burning among O on Rh (with 0.44 of a layer, against the measured 0.5), and the mean absolute error was 0.18 eV (20% of the mean size) in rev-vdW-DF2, 0.33 (37%) in r²SCAN+rVV10, 0.18 (21%) in optB88-vdW and 0.27 (30%) in RPBE. These are too few for a pass.", "A lower arrangement may exist. A fragment that is no step's reactant has seldom had such a start.", "Of 161 random states and tops on covered faces, a search twice as long from another seed found one lower by over 0.1 eV for 29 (18%), by 1.12 eV at most, and only a higher one for 25. It found one for 1 of the 2 that had none.", "In 14 random cases with no spin in the narrower cells, VASP's r²SCAN+rVV10 gave the saddles' heights over their two ends within 0.008 eV of this program's on average (1.0% of their mean size), and 0.04 eV at worst."], "outcome": "The top is a saddle that was converged on DFT's forces, with a negative curvature along its mode. DFT relaxations from its two sides gave the structures before and after it. Those could stop at 0.05 eV/Å, so either may be a shelf and no true minimum.", "top_above_the_reactants_eV": {"covered": {"rev-vdW-DF2": 1.16, "r²SCAN+rVV10": 1.07, "optB88-vdW": 1.18, "RPBE": 1.89, "range": "0.82 eV, 62% of their mean size (0.11 eV without RPBE)"}, "clean": {"rev-vdW-DF2": 0.98, "r²SCAN+rVV10": 0.97, "optB88-vdW": 1.05, "RPBE": 1.13}}, "top_above_the_free_molecule_eV": {"covered": {"rev-vdW-DF2": 0.68, "r²SCAN+rVV10": 0.52, "optB88-vdW": 0.52, "RPBE": 2.17, "range": "1.65 eV, 170% of their mean size (0.16 eV without RPBE)", "signs": "agree"}, "clean": {"rev-vdW-DF2": -2.07, "r²SCAN+rVV10": -2.4, "optB88-vdW": -1.87, "RPBE": -0.24}}, "rise_of_the_top_from_the_clean_face_eV": {"rev-vdW-DF2": 2.75, "r²SCAN+rVV10": 2.91, "optB88-vdW": 2.39, "RPBE": 2.41, "range": "0.52 eV, 20% of their mean size (0.52 eV without RPBE)", "signs": "agree"}, "rates": {"about": "By transition-state theory, at kT/h over the highest in free energy of the top and the two sides, with no tunnelling, diffusion or count of equivalent paths. Where two fragments meet, a constant is per site, and is to be multiplied by both coverages. The adsorbate's atoms vibrate harmonically on a rigid slab, with imaginary modes and those under 50 cm⁻¹ raised to that, which understates the entropy of what is loosely bound. They leave out the layer's own vibrations and the entropy of its arrangements. The products apart have no energy here, so no rise to them is counted.", "°C": [200, 300, 400], "forward": {"rev-vdW-DF2_zero_point_change_to_the_top_eV": -0.17, "rev-vdW-DF2_prefactor_over_the_top_at_300_°C_per_s": "7.2e+11", "log10_rate_constant_per_s": {"rev-vdW-DF2": [1.2, 3.1, 4.5], "r²SCAN+rVV10": [2.2, 3.9, 5.2], "optB88-vdW": [1.0, 2.9, 4.3], "RPBE": [-6.6, -3.3, -1.0], "range": [8.8, 7.2, 6.2], "range_without_RPBE": [1.2, 1.0, 0.9]}}, "from_the_gas": {"about": "Of an ideal gas that is trapped at every collision, and then either leaves or takes this step, on 15 sites a nm². It assumes a free way to where the path begins, which may be a ready hole in the layer, so the real chance may be orders of magnitude lower.", "collisions_per_site_and_s_at_10_Pa": [6800.0, 6200.0, 5700.0], "log10_chance_per_collision_if_the_way_in_is_free": {"rev-vdW-DF2": [-10.8, -9.6, -8.7], "r²SCAN+rVV10": [-9.1, -8.2, -7.5], "optB88-vdW": [-9.1, -8.2, -7.5], "RPBE": [-26.6, -22.7, -19.8], "range": [17.5, 14.5, 12.3], "range_without_RPBE": [1.7, 1.4, 1.2]}}}, "in_rev-vdW-DF2": {"apart": {"Ni(CH2CHCH2)2*": "it lies clear of the slab"}, "along_the_path": {"before": {"eV_against_the_top_on_the_structures_mesh": -0.74, "parting_C5–H6_Å": 1.12, "bonded": "no bond to the slab"}, "top": {"eV_against_the_top_on_the_structures_mesh": 0.0, "parting_C5–H6_Å": 1.75, "bonded": "C to 1 Ni; H to 1 Ni"}, "after": {"eV_against_the_top_on_the_structures_mesh": -0.21, "parting_C5–H6_Å": 2.33, "bonded": "C to 1 Ni; H to 2 Ni"}}, "at_the_top": {"bonds_to_the_slab_Å": {"C5–Ni(s)": [1.98], "H6–Ni(s)": [1.51]}, "own_bonds_Å": {"Ni1–C2": 1.98, "Ni1–C5": 2.01, "C2–C5": 1.43, "Ni1–C7": 1.98, "C5–C7": 1.42, "Ni1–C10": 2.03, "Ni1–C13": 1.97, "C10–C13": 1.41, "Ni1–C15": 2.02, "C13–C15": 1.42}, "bader_charge_e": -0.24, "bader_charges_e": {"Ni1": 0.53, "C2": -0.15, "C5": -0.22, "C7": -0.15, "C10": -0.14, "C13": -0.08, "C15": -0.15}, "work_function_eV": {"the_layer_alone": 4.36, "with_it": 4.32}, "wavenumbers_cm-1": "750i 52 60 71 96 101 120 178 211 242 342 368 395 427 432 456 474 489 552 643 682 750 759 836 866 883 893 895 918 972 999 1007 1152 1206 1210 1293 1377 1408 1420 1448 1486 1793 2952 2975 3015 3023 3033 3083 3111 3115 3117", "to_the_nearest_spectators_Å": ["H8–H(l) 1.88", "H6–H(l) 1.93", "H8–H(l) 2.20"], "structure_Å": "Ni1 0.00 0.00 3.53; C2 -1.54 0.99 2.79; H3 -2.19 1.03 3.67; H4 -1.47 1.93 2.24; C5 -1.38 -0.24 2.09; H6 -0.09 0.13 0.96; C7 -1.23 -1.41 2.88; H8 -0.91 -2.34 2.41; H9 -1.86 -1.54 3.78; C10 1.54 -1.01 4.38; H11 2.27 -0.96 3.57; H12 1.42 -2.00 4.84; C13 1.18 0.15 5.10; H14 0.67 0.03 6.06; C15 1.13 1.40 4.45; H16 0.70 2.26 4.96; H17 1.88 1.65 3.69; Ni(s) -1.24 -0.34 0.12; H(l) 0.83 -3.06 2.42; H(l) 0.74 1.83 1.36; H(l) -2.76 -3.27 1.67"}}, "notes": ["Ni(CH2CHCH2)2* is bound differently on the clean face (Ni to 3 Ni and 2 Si; C to 1 Ni (×4); C to 2 Ni; H to 1 Ni), so the two faces' values are of unlike states.", "The two faces' tops are bound in unlike ways, so their difference includes a change of path.", "In RPBE the reactant lies above the free molecule at this structure, so barriers and rates from that state mean little there."], "run_times": ["a search for a fragment's layers with the learned potential PET-MAD (128 atoms): 4,449 s on 16 vCPUs (AMD EPYC).", "anneals by molecular dynamics, and relaxations with a learned potential, and not DFT (100 atoms): 111 s on one shared H100.", "relaxations with a learned potential, and not DFT (100 atoms): 1 s on one shared H100.", "rev-vdW-DF2 relaxation of a slab in our DFT code, 5 runs (100 atoms): 59 to 543 s each on 16 vCPUs (AMD EPYC, Intel Xeon).", "rev-vdW-DF2 single point on a slab in our DFT code, with a search for lower electronic states, 4 runs (100 to 117 atoms): 90 to 577 s each on 16 vCPUs (AMD EPYC, Intel Xeon).", "a search for a fragment's poses with the learned potential PET-MAD (89 atoms): 1,311 s on 16 vCPUs (AMD EPYC).", "a search for a step's saddles with the learned potential PET-MAD, 3 runs (89 to 117 atoms): 698 to 1,427 s each on 16 vCPUs (AMD EPYC, Intel Xeon).", "a search for a fragment's poses among spectators with the learned potential PET-MAD (117 atoms): 1,240 s on 16 vCPUs (AMD EPYC).", "rev-vdW-DF2 search for a saddle and its ends in our DFT code, with the learned potential PET-MAD choosing the steps, 3 runs (117 atoms): 404 to 1,922 s each on 16 vCPUs (AMD EPYC, Intel Xeon).", "r²SCAN+rVV10 single point on a slab in our DFT code, with a search for lower electronic states, 2 runs (100 to 117 atoms): 301 to 575 s each on 16 vCPUs (Intel Xeon).", "optB88-vdW single point on a slab in our DFT code, with a search for lower electronic states, 2 runs (100 to 117 atoms): 71 to 100 s each on 16 vCPUs (Intel Xeon).", "RPBE single point on a slab in our DFT code, with a search for lower electronic states, 2 runs (100 to 117 atoms): 41 to 105 s each on 16 vCPUs (AMD EPYC, Intel Xeon).", "rev-vdW-DF2 force constants of an adsorbate by finite differences in our DFT code, 3 runs (117 atoms): 843 to 2,113 s each on 16 vCPUs (Intel Xeon)."]}